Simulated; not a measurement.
{"film": "amorphous In–Ga–Zn oxide (In:Ga:Zn = 2:1:1)", "defect": "one added H", "series": "Added H atoms in amorphous In–Ga–Zn oxide (In:Ga:Zn = 2:1:1), from site to site", "method": "Plane-wave PAW DFT in our DFT code, at the one k-point (¼, ¼, ¼) and at the film's own fixed lattice. r²SCAN found the structures, with the middle of a smooth cutoff at 330 eV in the searches and then at 540 eV. HSE06, DD-PBE0 and HISS are single points at those structures, at 510 eV. DD-PBE0 has 1/ε∞ = 0.267 of exact exchange, by the film's calculated ε∞, and HISS is a double range-separated hybrid. An even number of electrons was relaxed without spin, and then tested for a lower magnetic state in r²SCAN, but in the hybrids only at saddles with a narrow gap. \"HSE06, relaxed\" is no single point, but has each structure converged again in HSE06. At each charge DFT relaxed starting structures about the site, and for a full shell that stayed there a learned potential proposed more. The lowest form at the site was taken, which needn't be the lowest in the cell. Where hops were searched, it then settled, step by step, into any lower minimum that it reaches with its electrons kept, either over less than 0.2 eV or, if that minimum is no hop away, by a way no higher than its lowest hop. Values are for the settled form unless they say otherwise. H was searched throughout one sphere, of radius 3.5 Å about an O, so its forms lie at different places. At +1 it's a hydroxyl. At −1 it was searched as H⁻ on metal, and separately as a hydroxyl beside two electrons that metals trap within 4.2 Å of the H, and a level takes the lower of those in each method unless it says otherwise. That second search mostly began by drawing two metals together as the O between them made way. It had no learned potential, hops or settling, so how fast its form arises is unknown, and charge 0 wasn't started from it. A hop moves an O or H by over 1.5 Å to another site, or changes what an H is bonded to. It keeps any trapped electrons at every minimum and saddle on its way, and in r²SCAN has a barrier back of at least 0.15 eV. Its barrier is r²SCAN's highest saddle over the start, with no zero-point energy or correction for images. Where it has several, those within 0.1 eV of that one were tested too, and some lower ones, as where its prefactor is large. Its rate adds the waiting time over any of them that lengthens the wait by a quarter or more in some method. An untested one may still be the slowest. A rate is along that one way, and counts no time in any minimum but the start. A hop's end may fall further. A single hop may be undone, so these aren't the activation energies of diffusion. Climbing-image nudged elastic bands (NEBs) ran towards the likeliest neighbouring minima. A saddle was sought at each hump, and any that converged was relaxed down both sides, until saddles, or NEBs with no hump, joined the two ends, or a few rounds had run. The lowest hops found are given, with each sort of end in turn. Rates are from harmonic transition-state theory with quantum modes and no thermal expansion, times Skodje and Truhlar's tunnelling factor for a parabolic barrier. A prefactor is one saddle's rate divided by exp(−barrier/kT), so it includes the zero-point energy, which the barrier leaves out. Every method's rate has r²SCAN's prefactor, in which any other mode within 15 cm⁻¹ of zero counts as 15. The modes are the whole cell's, at the lower cutoff. Structures and charges are r²SCAN's. In, Ga and Zn count as bonded to O within 2.65, 2.35 and 2.5 Å, and to H within 2.45, 2.2 and 2.25. A bond to O is broken or made if it passes that by 0.15 Å on both sides. Coordinates are in Å from the O, the vacant site, the H or the middle of two H.", "film's_making": "The film is modelled by 8 cubic, periodic and stoichiometric cells of 171 atoms, with no surface and no hydrogen of their own. A learned potential cooled each from a melt, at 10 K/ps from 1,900 to 700 K, at no pressure. r²SCAN relaxed the cells to zero pressure, though a cube keeps a shear stress of about 1 GPa, and aged them: it put a vacancy (neutral, and +2) or a proton at each O, or a hydride beside each metal atom, relaxed, undid that and relaxed again, and kept any form that was over 0.04 eV lower with no O–O or metal–metal bond. A wider search can still find lower ones. A sputtered or ALD film isn't made so, and its structure may differ.", "known_errors": "At 34 sites r²SCAN's search was repeated with twice the effort and another seed. Of their 50 lowest barriers, 37 stayed within 0.05 eV. The rest moved by a median of 24%, and three several-fold, mostly as the defect began in another form. At the full cutoff and with opposite finite differences, 12 hops' r²SCAN prefactors moved by 0.08 of a decade (root mean square; 20%), but the harmonic approximation itself wasn't tested. Converged again in cells eight times as large, in r²SCAN at the lower cutoff, 61 barriers moved by 0.10 eV (root mean square; 12% of their mean), and most where the defect rearranges the film widely. Nine more had saddles whose filled level lay over r²SCAN's conduction edge or within 0.3 eV of it, and at least four of those ionised. Even with their electrons kept at the defect, the nine fell by 25% on average (17% in HSE06 at those structures), and two by over 75%. At the same structures, 31 r²SCAN barriers differed in VASP by 0.05 eV (root mean square; 6%). Against the RPA at the same structures, 36 barriers of defects with H were on average 12% lower in r²SCAN, and 7 to 8% in HSE06 and DD-PBE0, while HISS's scattered by 12%. For 24 of bare vacancies, the root mean square difference was 5% in HSE06 and DD-PBE0, 10% in r²SCAN and 14% in HISS. ", "lab_check": "We found no measurement of single hops in a film, or of H⁻'s, so only H⁺'s long-range diffusion was tested. For H⁺ in crystalline In₂O₃, HSE06's diffusivity at 450 °C was 6 times the measured one, within our bar of 30 times, but its activation energy was 44% (0.21 eV) too high, which misses our bar of 25%. In amorphous InGaZnO₄, HSE06's diffusivity (a geometric mean of eight cells) was off from four measured ones by a factor of 12 (from the logarithms' root mean square), within the bar of 30, being about 12 times too low at 100 °C and 19 times too high at 400. Its activation energy was 54% (0.44 eV) over the slope through those four, which misses the bar of 25%, and the other methods' were 46 to 68% over. The search was widened after the first comparison, in which HSE06 had a factor of 14 and 61%. The four are from one study, by way of a later paper's figure, of films rich in H whose ratio we took to be 1:1:1, and don't lie on one line: deuterium's slope up to 200 °C is 0.89 eV, and H's from 300 °C is 1.29. In crystalline ZnO, where we set no bar as measured slopes disagree, HSE06's diffusivity at 300 °C was about 85 times two measured ones, which traps may lower. Models of films' anneals and transistors' drift that were built on like calculations have missed their tests against measurements.", "cell": {"atoms": "In36 Ga18 Zn18 O99", "side_Å": 12.94, "film's_density_g/cm³": 6.1}, "site": "cell 8, site 126, an O that was chosen at random, apart from its cell's others", "charges": [{"charge": "+1", "start": {"hydrogen_is": "a hydroxyl", "hydrogen": [{"nearest_O_Å": 0.972, "next_O_Å": 2.41, "between_those_O_Å": 3.32, "nearest_O's_metals": "Zn at 2.08 Å (4 O), In at 2.17 Å (6 O), Zn at 2.21 Å (6 O)", "Bader_charge_e": 0.58}]}, "search": "21 relaxations at neighbouring places, 30 NEBs and 44 saddles", "hops": [{"hop": "the proton moves to another O", "saddles_on_the_way": 1, "H_moves_Å": [1.44], "film's_change": {"furthest_move": "Zn by 0.52 Å", "move_over_0.5_Å": "1 Zn", "bonds_broken": "1 Zn–O"}, "saddle": {"its_unstable_mode_moves_most": "H", "hydrogen": [{"nearest_O_Å": 1.217, "next_O_Å": 1.32, "between_those_O_Å": 2.53, "nearest_O's_metals": "Zn at 1.99 Å (4 O), In at 2.23 Å (6 O), Zn at 2.46 Å (5 O)", "Bader_charge_e": 0.61}], "atoms_within_3.5_Å_of_the_moving_H_xyz": "H 0.00 0.00 0.00; O -1.16 -0.33 0.18; O 1.26 0.31 -0.22; Zn -0.77 -1.31 1.87; Zn 1.51 -0.14 -2.13; Zn -1.43 0.07 -2.24; O 0.94 -0.93 2.56; O -1.23 1.91 -1.78; Ga -1.06 2.71 -0.19; In 2.52 0.03 1.46; O -1.27 2.32 1.55; O -0.01 -1.12 -2.94; In -2.78 -1.83 -0.12; Zn 2.23 2.29 -1.12; O 0.73 3.34 -0.22", "imaginary_wavenumber_cm⁻¹": 1204}, "end": {"hydrogen_is": "a hydroxyl", "hydrogen": [{"nearest_O_Å": 0.974, "next_O_Å": 2.37, "between_those_O_Å": 3.31, "nearest_O's_metals": "Zn at 2.06 Å (4 O), In at 2.17 Å (6 O), In at 2.34 Å (6 O)", "Bader_charge_e": 0.61}]}, "end_over_the_start_eV": {"r²SCAN": 0.33, "HSE06": 0.37, "DD-PBE0": 0.37, "HISS": 0.36}, "barrier_eV": {"r²SCAN": 0.75, "HSE06": 0.84, "DD-PBE0": 0.86, "HISS": 0.97, "HSE06, relaxed": 0.84}, "barrier's_range_across_methods": {"eV": 0.22, "percent_of_their_mean": 26}, "zero-point_change_eV": -0.17, "rates": {"100 °C": {"prefactor_THz": 18000.0, "log10_of_the_rate_per_second": {"r²SCAN": 6.1, "HSE06": 5.0, "DD-PBE0": 4.7, "HISS": 3.1, "HSE06, relaxed": 4.9}, "range_in_decades": 3.0, "H's_rate_over_D's": 7.3}, "250 °C": {"prefactor_THz": 3000.0, "log10_of_the_rate_per_second": {"r²SCAN": 8.2, "HSE06": 7.4, "DD-PBE0": 7.2, "HISS": 6.1, "HSE06, relaxed": 7.4}, "range_in_decades": 2.1, "H's_rate_over_D's": 3.8}, "400 °C": {"prefactor_THz": 1200.0, "log10_of_the_rate_per_second": {"r²SCAN": 9.5, "HSE06": 8.8, "DD-PBE0": 8.7, "HISS": 7.8, "HSE06, relaxed": 8.8}, "range_in_decades": 1.6, "H's_rate_over_D's": 2.8}}, "notes": ["At the end, relaxing in HSE06 led to another structure, with a move of 0.5 Å, so that has no value.", "Its prefactor is unusually large, as the modes are much softer at the saddle. The harmonic rate may be too high."]}, {"hop": "the proton moves to another O", "saddles_on_the_way": 2, "at_the_highest": "H turns on its O", "H_moves_Å": [3.08], "film's_change": {"furthest_move": "O by 0.62 Å", "move_over_0.5_Å": "1 O", "bonds_broken": "1 Zn–O"}, "saddle": {"its_unstable_mode_moves_most": "H", "hydrogen": [{"nearest_O_Å": 0.963, "next_O_Å": 2.46, "between_those_O_Å": 3.2, "nearest_O's_metals": "Zn at 2.05 Å (6 O), In at 2.10 Å (6 O)", "Bader_charge_e": 0.53}], "atoms_within_3.5_Å_of_the_moving_H_xyz": "H 0.00 0.00 0.00; O 0.09 0.82 0.50; Zn -0.08 0.14 -2.23; O 1.35 -1.06 -1.76; In 1.07 0.30 2.28; Zn 0.71 2.52 -0.47; O -1.72 -0.82 -2.18; In 1.73 -2.40 -0.15; O 0.11 1.96 -2.39; O 1.53 -1.93 1.91; Zn -2.98 0.27 -1.09; O 2.62 1.50 -1.12; O -0.64 -0.64 3.16; O -0.26 -3.29 -0.18; O -3.21 -0.02 0.95; Zn -1.57 -2.59 -1.52; Zn -2.35 -0.93 2.42", "imaginary_wavenumber_cm⁻¹": 358}, "end": {"hydrogen_is": "a hydroxyl", "hydrogen": [{"nearest_O_Å": 1.037, "next_O_Å": 1.52, "between_those_O_Å": 2.55, "nearest_O's_metals": "Ga at 1.87 Å (4 O), In at 2.23 Å (7 O), In at 2.45 Å (7 O)", "Bader_charge_e": 0.62}]}, "end_over_the_start_eV": {"r²SCAN": 0.4, "HSE06": 0.4, "DD-PBE0": 0.41, "HISS": 0.42, "HSE06, relaxed": 0.39}, "barrier_eV": {"r²SCAN": 0.81, "HSE06": 0.81, "DD-PBE0": 0.81, "HISS": 0.82, "HSE06, relaxed": 0.81}, "barrier's_range_across_methods": {"eV": 0.02, "percent_of_their_mean": 2}, "zero-point_change_eV": -0.03, "rates": {"100 °C": {"prefactor_THz": 21.0, "log10_of_the_rate_per_second": {"r²SCAN": 2.4, "HSE06": 2.4, "DD-PBE0": 2.3, "HISS": 2.2, "HSE06, relaxed": 2.4}, "range_in_decades": 0.2, "H's_rate_over_D's": 1.6}, "250 °C": {"prefactor_THz": 20.0, "log10_of_the_rate_per_second": {"r²SCAN": 5.5, "HSE06": 5.5, "DD-PBE0": 5.5, "HISS": 5.4, "HSE06, relaxed": 5.5}, "range_in_decades": 0.2, "H's_rate_over_D's": 1.5}, "400 °C": {"prefactor_THz": 19.0, "log10_of_the_rate_per_second": {"r²SCAN": 7.2, "HSE06": 7.2, "DD-PBE0": 7.2, "HISS": 7.1, "HSE06, relaxed": 7.2}, "range_in_decades": 0.1, "H's_rate_over_D's": 1.4}}}, {"hop": "the proton moves to another O", "saddles_on_the_way": 2, "H_moves_Å": [1.78], "film's_change": {"furthest_move": "Ga by 1.48 Å", "move_over_0.5_Å": "1 Ga and 1 O", "bonds_broken": "2 In–O, 1 Ga–O and 1 Zn–O", "bonds_made": "1 In–O and 1 Ga–O"}, "saddle": {"its_unstable_mode_moves_most": "H", "hydrogen": [{"nearest_O_Å": 1.202, "next_O_Å": 1.26, "between_those_O_Å": 2.39, "nearest_O's_metals": "Ga at 2.00 Å (5 O), Zn at 2.05 Å (4 O), In at 2.26 Å (6 O)", "Bader_charge_e": 0.6}], "atoms_within_3.5_Å_of_the_moving_H_xyz": "H 0.00 0.00 0.00; O 0.36 0.82 -0.81; O 0.02 -0.52 1.14; In 1.92 0.57 0.80; Zn -1.84 -0.84 1.31; Ga -1.20 2.07 -0.65; O -2.46 0.35 -0.25; Zn 0.62 0.41 -2.80; O 2.35 -1.69 0.51; Zn 0.88 -2.24 1.79; O 0.97 2.35 1.82; O -1.82 2.60 1.05; In -0.75 1.66 2.93", "imaginary_wavenumber_cm⁻¹": 994}, "end": {"hydrogen_is": "a hydroxyl", "hydrogen": [{"nearest_O_Å": 0.975, "next_O_Å": 2.07, "between_those_O_Å": 2.72, "nearest_O's_metals": "Zn at 1.94 Å (4 O), Zn at 2.05 Å (4 O), In at 2.33 Å (6 O)", "Bader_charge_e": 0.59}]}, "end_over_the_start_eV": {"r²SCAN": 0.5, "HSE06": 0.5, "DD-PBE0": 0.5, "HISS": 0.58, "HSE06, relaxed": 0.5}, "barrier_eV": {"r²SCAN": 0.87, "HSE06": 0.89, "DD-PBE0": 0.91, "HISS": 1.03, "HSE06, relaxed": 0.89}, "barrier's_range_across_methods": {"eV": 0.17, "percent_of_their_mean": 18}, "zero-point_change_eV": -0.14, "rates": {"100 °C": {"prefactor_THz": 540.0, "log10_of_the_rate_per_second": {"r²SCAN": 3.0, "HSE06": 2.7, "DD-PBE0": 2.5, "HISS": 0.8, "HSE06, relaxed": 2.7}, "range_in_decades": 2.2, "H's_rate_over_D's": 5.1}, "250 °C": {"prefactor_THz": 130.0, "log10_of_the_rate_per_second": {"r²SCAN": 5.8, "HSE06": 5.6, "DD-PBE0": 5.4, "HISS": 4.2, "HSE06, relaxed": 5.5}, "range_in_decades": 1.6, "H's_rate_over_D's": 3.1}, "400 °C": {"prefactor_THz": 64.0, "log10_of_the_rate_per_second": {"r²SCAN": 7.3, "HSE06": 7.2, "DD-PBE0": 7.0, "HISS": 6.1, "HSE06, relaxed": 7.1}, "range_in_decades": 1.2, "H's_rate_over_D's": 2.5}}}]}, {"charge": "−1", "start": {"hydrogen_is": "H on metal", "hydrogen": [{"nearest_O_Å": 2.531, "its_metals": "Ga at 1.61 Å (5 O)", "Bader_charge_e": -0.46}]}, "search": "22 relaxations at neighbouring places, 14 NEBs and 21 saddles", "ionising": "It can give electrons to the conduction band, as it becomes a hydroxyl. In r²SCAN the lowest such way found has its top 1.31 eV over the start. That is only an upper bound, and has no rate, since the band lies well over its true edge at this k-point.", "hops": [{"hop": "H moves among the metals", "saddles_on_the_way": 1, "H_moves_Å": [2.65], "film's_change": {"furthest_move": "O by 0.55 Å", "move_over_0.5_Å": "1 O", "bonds_broken": "1 In–O", "bonds_made": "2 Zn–O"}, "saddle": {"its_unstable_mode_moves_most": "H", "hydrogen": [{"nearest_O_Å": 2.275, "its_metals": "In at 1.82 Å (4 O), Zn at 2.08 Å (4 O)", "Bader_charge_e": -0.42}], "atoms_within_3.5_Å_of_the_moving_H_xyz": "H 0.00 0.00 0.00; In -0.96 -1.45 -0.56; Zn 0.70 0.92 -1.73; O 1.40 -1.28 1.26; O -1.15 0.13 -2.04; O 1.43 1.94 -0.23; In 2.30 0.68 1.24; O -1.53 -1.79 1.38; Ga -2.22 -0.02 1.86; Ga -2.40 1.31 -1.16; O -3.05 0.11 0.09; O -1.41 2.68 -0.48; O 1.80 -0.74 -2.38; In 2.30 -2.08 -0.63; Ga 0.33 -1.71 2.70; Ga 0.26 3.24 0.29; O 0.39 -3.13 -0.88; O 1.15 1.71 2.71", "imaginary_wavenumber_cm⁻¹": 267}, "end": {"hydrogen_is": "H on metal", "hydrogen": [{"nearest_O_Å": 2.207, "its_metals": "In at 1.85 Å (4 O), Zn at 1.88 Å (4 O), In at 2.04 Å (6 O)", "Bader_charge_e": -0.44}]}, "end_over_the_start_eV": {"r²SCAN": 0.75, "HSE06": 0.64, "DD-PBE0": 0.64, "HISS": 0.62, "HSE06, relaxed": 0.63}, "barrier_eV": {"r²SCAN": 0.98, "HSE06": 0.94, "DD-PBE0": 0.95, "HISS": 1.04, "HSE06, relaxed": 0.94}, "barrier's_range_across_methods": {"eV": 0.1, "percent_of_their_mean": 11}, "zero-point_change_eV": -0.06, "rates": {"100 °C": {"prefactor_THz": 280.0, "log10_of_the_rate_per_second": {"r²SCAN": 1.3, "HSE06": 1.7, "DD-PBE0": 1.5, "HISS": 0.3, "HSE06, relaxed": 1.7}, "range_in_decades": 1.4, "H's_rate_over_D's": 1.6}, "250 °C": {"prefactor_THz": 210.0, "log10_of_the_rate_per_second": {"r²SCAN": 4.9, "HSE06": 5.2, "DD-PBE0": 5.1, "HISS": 4.3, "HSE06, relaxed": 5.2}, "range_in_decades": 1.0, "H's_rate_over_D's": 1.5}, "400 °C": {"prefactor_THz": 180.0, "log10_of_the_rate_per_second": {"r²SCAN": 7.0, "HSE06": 7.2, "DD-PBE0": 7.1, "HISS": 6.4, "HSE06, relaxed": 7.2}, "range_in_decades": 0.8, "H's_rate_over_D's": 1.4}}}, {"hop": "H moves among the metals", "saddles_on_the_way": 2, "H_moves_Å": [4.07], "film's_change": {"furthest_move": "O by 1.06 Å", "move_over_0.5_Å": "1 O and 1 Zn", "bonds_broken": "3 Zn–O", "bonds_made": "1 In–O and 1 Zn–O"}, "saddle": {"its_unstable_mode_moves_most": "H", "hydrogen": [{"nearest_O_Å": 2.16, "its_metals": "Zn at 1.62 Å (3 O)", "Bader_charge_e": -0.42}], "atoms_within_3.5_Å_of_the_moving_H_xyz": "H 0.00 0.00 0.00; Zn -0.42 1.56 0.00; O -1.41 -1.36 0.91; Ga -0.01 -2.26 -0.11; O 1.64 1.61 -0.30; In 2.13 0.03 -1.53; In 0.00 -0.63 2.55; O 0.79 -1.74 -1.81; Ga -2.52 -0.63 -0.55; O 1.15 -1.95 1.39; O -2.37 1.23 -0.31; O -1.77 -2.34 -1.23; O 1.79 0.66 2.56; Ga 2.16 1.98 1.38; O 1.05 1.13 -2.99", "imaginary_wavenumber_cm⁻¹": 324}, "end": {"hydrogen_is": "H on metal", "hydrogen": [{"nearest_O_Å": 2.226, "its_metals": "Zn at 1.58 Å (3 O), Ga at 1.90 Å (4 O)", "Bader_charge_e": -0.44}]}, "end_over_the_start_eV": {"r²SCAN": 0.13, "HSE06": 0.02, "DD-PBE0": 0.0, "HISS": -0.19, "HSE06, relaxed": 0.01}, "barrier_eV": {"r²SCAN": 1.4, "HSE06": 1.34, "DD-PBE0": 1.33, "HISS": 1.25, "HSE06, relaxed": 1.33}, "barrier's_range_across_methods": {"eV": 0.15, "percent_of_their_mean": 11}, "zero-point_change_eV": 0.01, "rates": {"100 °C": {"prefactor_THz": 18.0, "log10_of_the_rate_per_second": {"HSE06": -4.8, "DD-PBE0": -4.7, "HISS": -3.6, "HSE06, relaxed": -4.7}, "range_in_decades": 1.2, "H's_rate_over_D's": 1.6}, "250 °C": {"prefactor_THz": 20.0, "log10_of_the_rate_per_second": {"HSE06": 0.4, "DD-PBE0": 0.5, "HISS": 1.3, "HSE06, relaxed": 0.5}, "range_in_decades": 0.9, "H's_rate_over_D's": 1.4}, "400 °C": {"prefactor_THz": 21.0, "log10_of_the_rate_per_second": {"HSE06": 3.3, "DD-PBE0": 3.4, "HISS": 4.0, "HSE06, relaxed": 3.4}, "range_in_decades": 0.7, "H's_rate_over_D's": 1.4}}, "notes": ["At the saddle, in r²SCAN, the highest filled level lies over the conduction edge or within 0.3 eV of it, so in a larger cell the band may take its electrons."]}]}], "note_on_the_runs": "A run of rough relaxations has up to four, with the time of all and the steps of the longest.", "run_times": ["rough r²SCAN relaxations of a search, in our DFT code, 12 runs (172 atoms): 89 to 542 s each on 8 vCPUs (AMD EPYC).", "rough r²SCAN bands, with their saddles and descents, in our DFT code, 44 runs (172 atoms): 200 to 2,601 s each on 8 vCPUs (AMD EPYC, Intel Xeon).", "r²SCAN saddle search and single point, in our DFT code, 6 runs (172 atoms): 269 to 1,361 s each on 8 vCPUs (AMD EPYC).", "single points in HSE06, DD-PBE0, HISS, with the search for lower states, in our DFT code, 9 runs (172 atoms): 38 to 104 s each on one H200.", "HSE06 saddle search and single point, in our DFT code, 5 runs (172 atoms): 27 to 43 s each on one H200.", "r²SCAN relaxation and single point, in our DFT code, 5 runs (172 atoms): 232 to 305 s each on 8 vCPUs (AMD EPYC).", "single points in HSE06, DD-PBE0, HISS, with the search for lower states, in our DFT code (172 atoms): 49 s on one H100.", "HSE06 relaxation and single point, in our DFT code, 5 runs (172 atoms): 22 to 34 s each on one H200.", "the whole cell's rough r²SCAN force constants, by finite differences, in our DFT code, 6 runs (172 atoms): 171 to 200 s each on one H200.", "the whole cell's rough r²SCAN force constants, by finite differences, in our DFT code (172 atoms): 211 s on one H100."]}